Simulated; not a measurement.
{"molecule": "PF2", "what": "The cross section and rate for the ionisation of phosphorus difluoride by electrons, with its polarisability, in the gas", "formula": "F2P", "about": "Each species is calculated as one molecule in vacuum, in its lowest form found. Molecules are chosen to fill series, and some have never been made.", "series": ["The ions of MF2, in the gas", "The ions of PFX, in the gas", "The ions of PX2, in the gas", "The ions of PH₂₋ₙFₙ, in the gas", "The ions of PFₙ, in the gas", "The ions of PF₂₋ₙClₙ, in the gas", "The ions of PF₂₋ₙBrₙ, in the gas"], "method": {"structure": "The lowest form found of the neutral, a doublet, from starts that the learned potential OrbMol-v2 proposed. It was relaxed in ωB97X-D3(BJ), in PySCF.", "cross_section": "The binary-encounter-Bethe (BEB) model of Kim and Rudd (Phys. Rev. A 50, 3954), a formula with no fitted constant, on the binding and kinetic energies of Hartree–Fock orbitals from PySCF 2.15.1. Those are in def2-TZVP. The level with the largest share (96%) of the orbital that ωB97X-D3(BJ)'s ion lacks is moved to ωB97M-V's vertical ionisation energy, as is any that lies above that, and the others keep Hartree–Fock's energies, which are often too deep. The rates depend strongly on those levels, so they're rougher than the peak. It's the total over all the ions that a collision gives, but leaves out excitation followed by autoionisation. Orbitals of like energies are listed together. Atoms beyond Ne have that basis uncontracted, and SBKJC core potentials, after Huo and Kim (Chem. Phys. Lett. 319, 576). Ionisation from those cores is left out.", "on_G₀W₀'s_levels": "The same sum, on ωB97X-D3(BJ)'s orbitals in that basis, with their binding energies from PySCF's G₀W₀ (density-fitted, by analytic continuation), and with no level moved. Each estimates a band of the photoelectron spectrum, without spin–orbit coupling, though beyond about 20 eV a real band often breaks up into satellites. Levels that DFT puts deeper than 40 eV only keep DFT's energies, and are marked so. A level's make-up is Löwdin's, in the free atoms' orbitals. Each spin has levels of its own, which only roughly stand for the ion's multiplets.", "dipole_and_polarisability": "ωB97M-V without its VV10 term, in PySCF, with all electrons in x2c-TZVPPall and diffuse functions. The polarisability is the electronic part alone, from the dipole in small static fields."}, "checks_against_measurements": ["On 13 measured peak cross sections of main-group molecules (etchants, CO2 and halides of Si, Ga, Ge and Sn), BEB on Hartree–Fock's levels is off by a mean of 1.54 Å² (20.6%), and it misses the limits that were set beforehand (20% in values, 50% in their differences, and 85% of those with the right sign). Its mean signed error is -9.8%, and its largest is 3.71 Å². Its differences between related molecules are 38% off, and 10 of the 11 that are clearly not zero have the right sign. On those 13, BEB on G₀W₀'s levels is off by 22.7%, and misses the limits too. On 7 more (alcohols, oxides of nitrogen and C2H2), which are too few to judge, the two are off by 12.5% and 20.6%, or 16.1% and 19.5% with a rough value for SiMe4.", "The rates, and the cross sections away from the peak, aren't checked.", "On 240 measured photoelectron bands up to 20 eV, of 50 small closed-shell molecules with no metal (matched in order), G₀W₀ is off by a mean of 0.24 eV (1.6%) and at most 1.0 eV, which passes the limit of 3% that was set beforehand. On 58 measured first bands of closed shells, many with heavy atoms, G₀W₀ is off by a mean of 0.15 eV (1.3%) and at most 0.5 eV, which passes the limit of 3% that was set beforehand. Radicals' aren't checked.", "On 16 measured polarisabilities (of hydrides, halides, three metallocenes and OsO4), ωB97M-V is off by a mean of 0.31 Å³ (3.6%), which passes the limit of 6% that was set beforehand, as do its trends. It had no case like this one, so this counts as unchecked."], "vertical_ionisation_energy_eV": {"ωB97M-V": 8.98, "PBE0-D3(BJ)": 9.29, "r²SCAN-D4": 9.24, "B2GP-PLYP-D3(BJ)": 9.14, "CCSD(T)": 9.11}, "Hartree–Fock_orbitals_[binding_eV,kinetic_eV,electrons]": [[10.0, 30.7, 1, "moved to the ionisation energy"], [13.4, 33.7, 1], [14.8, 43.9, 1], [18.1, 86.9, 3], [19.1, 76.0, 1], [19.1, 86.1, 1], [19.9, 74.0, 2], [20.4, 75.7, 2], [20.7, 77.8, 1], [23.4, 62.6, 1], [24.5, 55.9, 1], [44.3, 102.3, 3], [45.1, 97.2, 1], [716.4, 1013.4, 4]], "BEB_cross_section_Å²": {"10 eV": 0.09, "12 eV": 0.269, "15 eV": 0.551, "20 eV": 1.14, "30 eV": 2.56, "50 eV": 4.01, "70 eV": 4.54, "100 eV": 4.7, "200 eV": 4.1, "500 eV": 2.62, "1000 eV": 1.64}, "its_peak": {"eV": 96, "Å²": 4.7}, "BEB_rate_coefficient_for_Maxwellian_electrons_m³_per_s": {"kT = 2 eV": {"value": 1.3e-16, "with_the_methods'_highest_and_lowest_ionisation_energies": [1e-16, 1.3e-16]}, "kT = 3 eV": {"value": 8.4e-16, "with_the_methods'_highest_and_lowest_ionisation_energies": [7.4e-16, 8.4e-16]}, "kT = 5 eV": {"value": 4.9e-15, "with_the_methods'_highest_and_lowest_ionisation_energies": [4.6e-15, 4.9e-15]}, "kT = 10 eV": {"value": 2.6e-14, "with_the_methods'_highest_and_lowest_ionisation_energies": [2.5e-14, 2.6e-14]}}, "on_G₀W₀'s_levels": {"G₀W₀_levels_[binding_eV,kinetic_eV,electrons,make-up]": [[9.2, 34.4, 1, "81% P 3p"], [13.1, 43.7, 1, "44% P 3s, 32% F 2p"], [14.0, 50.4, 1, "41% F 2p, 39% P 3s"], [16.0, 88.2, 3, "98% F 2p"], [16.7, 86.6, 1, "99% F 2p"], [17.1, 72.9, 1, "86% F 2p"], [17.7, 70.6, 3, "84% F 2p"], [18.8, 79.2, 2, "86% F 2p"], [21.4, 60.4, 1, "60% F 2p, 28% P 3s"], [22.3, 56.0, 1, "53% F 2p, 35% P 3s"], [38.2, 102.5, 3, "86% F 2s"], [38.9, 95.8, 1, "81% F 2s"], [674.7, 1012.9, 4, "100% F 1s", "DFT's"]], "BEB_cross_section_Å²": {"10 eV": 0.0627, "12 eV": 0.222, "15 eV": 0.507, "20 eV": 1.3, "30 eV": 2.92, "50 eV": 4.52, "70 eV": 5.1, "100 eV": 5.26, "200 eV": 4.58, "500 eV": 2.91, "1000 eV": 1.82}, "its_peak": {"eV": 96, "Å²": 5.27}, "BEB_rate_coefficient_for_Maxwellian_electrons_m³_per_s": {"kT = 2 eV": 1.1e-16, "kT = 3 eV": 8e-16, "kT = 5 eV": 5.2e-15, "kT = 10 eV": 2.9e-14}, "agreement": "Its first level, at 9.19 eV, is 2% above ωB97M-V's vertical ionisation energy. Its peak is 12% above that on Hartree–Fock's levels, and its rate at kT = 3 eV is 5% below theirs."}, "in_ωB97M-V": {"dipole_moment_D": 1.04, "mean_polarisability_Å³": 3.98}, "atoms_in_ωB97X-D3(BJ)_Å": "P 0.000 0.000 0.000; F -0.158 0.326 1.546; F 1.244 -0.984 0.087", "run_times": ["ωB97X-D3(BJ) relaxations of a neutral species, with its vibrations, and its single points in four functionals and with spin–orbit coupling, and its ions at that structure, its Hartree–Fock orbitals and its dipole in small fields, in PySCF (3 atoms): 79 s on 4 vCPUs (AMD EPYC).", "ωB97X-D3(BJ) single points of a neutral and its cation, with the neutral's Hartree–Fock orbitals and G0W0 levels, in PySCF (3 atoms): 20 s on 4 vCPUs (AMD EPYC)."]}